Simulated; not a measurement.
{"material": "Pm-3m SrMg(100) on P4/mmm MnIr(110)", "family": "joints between two conductors", "design": {"substrate": "MnIr", "film": "SrMg", "fit": 1}, "method": "One abrupt interface between two stoichiometric slabs in vacuum, at 0 K, with the film strained to the substrate. Indices are on the axes of each space group's standard setting. Each crystal was relaxed beforehand in r²SCAN+rVV10 in VASP. The learned potential PET-MAD ranked its faces and endings, and with D3 chose the arrangement, and but for magnetic metals and some other magnets set the film's thinning and inner displacements and each slab's far face, which DFT holds as they are. r²SCAN+rVV10 in our DFT code (PAW, 480 eV, dipole correction) relaxed up to 6 Å on each side of the interface, and the same atoms of each slab alone, for up to three pairs of endings. The values are those of the pair with the highest work of separation less the cost of its two cuts, which is the potential's less what the bare slabs gain in DFT.", "check_against_measurements": {"summary": "The works were compared with published values for 30 pairs. The 6 pairs of solid elements, whose values rest on estimated surface energies, were 0.27 J/m² off (root mean square), but the 24 of a metal on a carbide, nitride or boride, mostly measured as liquid drops and then raised by 28% (the median by which the solid metals' calculated surface energies exceed their liquids' measured surface tensions), were 1.3 J/m² too high on average, and their differences hardly beat predicting none (1.15 against 1.26 J/m²). The work functions of 41 faces, nearly all of elements, were 0.31 eV off, and 0.11 eV too low on average. Works between other compounds, and the distance, are unchecked. About a fifth of the library was added after this comparison: most of its magnets, ordered alloys and semimetals, every crystal of over 24 atoms, and those with Pr, Nd or a noble gas.", "properties": {"work of separation": {"bar": "missed, with an error in a change of 1.18 J/m², against a bar of 0.45 and 1.44 for predicting no change", "least_change_taken_as_resolved": "1.45 J/m²"}, "contact potential": {"bar": "missed, with an error in a change of 0.41 eV, against a bar of 0.30 and 0.82 for predicting no change", "least_change_taken_as_resolved": "0.45 eV"}}}, "warnings": ["r²SCAN often makes a magnetic metal's moments too large, as it may MnIr's.", "Nothing tests how far the two crystals would react in time, or whether this interface could be grown. Other faces, endings or oxygen contents can give very different values."], "caution": "Some of these results are doubtful; see the notes after them.", "substrate": {"formula": "MnIr", "space_group": "P4/mmm", "lattice_lengths_A": [2.728, 2.728, 3.598], "face": "(110)", "cells_in_the_ending": 1, "outer_planes_before_relaxing": "MnIr, MnIr at 1.9 Å", "on_the_relaxed_bare_face": "each element's outermost atom lies at a depth of 0.0 Å for Mn and 0.1 Å for Ir", "bare_work_function_eV": 4.88}, "film": {"formula": "SrMg", "space_group": "Pm-3m", "lattice_lengths_A": [4.179, 4.179, 4.179], "face": "(100)", "cells_in_the_ending": 1, "outer_planes_before_relaxing": "Mg, Sr at 2.1 Å", "on_the_relaxed_bare_face": "each element's outermost atom lies at a depth of 0.0 Å for Mg and 1.7 Å for Sr", "note": "The lattice lengths are the unstrained crystal's, and the bare levels the strained film's.", "bare_work_function_eV": 3.39}, "fit": "4 cells of SrMg(100) on 5 of MnIr(110), with [001] along [1-1-2], in 69.4 Å² and 84 atoms; the film is strained by +3.2% and −3.7% in the plane and +0.5% along its normal", "values": {"work_of_separation_J_per_m2": 2.84, "shortest_distance_across_A": 2.59, "contact_potential_eV": -1.48}, "standard_errors": {}, "definitions": {"work_of_separation_J_per_m2": "The energy to part the interface into two relaxed slabs, with the film still strained.", "shortest_distance_across_A": "The shortest distance between an atom of the substrate and one of the film.", "contact_potential_eV": "The film's work function less the substrate's, on the bare faces that join."}, "search": ["the learned potential PET-MAD, with D3's dispersion, relaxed 32 placings of 2 pairs of endings, and has a work of separation of 2.93 J/m² for this one", "MnIr ends, before relaxing and in one cell of its face, in MnIr, MnIr at 1.9 Å", "SrMg ends, before relaxing and in one cell of its face, in Mg, Sr at 2.1 Å", "MnIr's (110) is (100) on the fcc-like axes that are often used for it", "the potential has no spin, and was given V in place of Mn", "in the search, magnetic MnIr kept its bulk's structure throughout"], "other_endings": ["in the same DFT with SrMg ending in Sr, Mg at 2.1 Å, which ranks 0.79 J/m² behind: contact potential −2.10 eV and work of separation 2.07 J/m², with a bare work function of 2.78 eV for SrMg and Sr–Ir nearest across (its joined cell's furthest atom, of Sr, moved 0.31 Å)"], "bonding": "shortest distance across 2.59 Å (Mg–Ir, the film's atom first); contacts within 1.17 times their covalent radii and 0.7 Å of both atoms' shortest: Mg–Ir 11.5 per nm² at 2.59–2.93 Å, Mg–Mn 11.5 per nm² at 2.65–2.92 Å, Sr–Ir 2.9 per nm² at 3.22–3.23 Å, Sr–Mn 2.9 per nm² at 3.39 Å", "magnetism": ["bulk MnIr is antiferromagnetic, with 3.4 µB on Mn, which came lowest from 6 collinear starts in VASP's r²SCAN before it was relaxed, by 252 meV for each magnetic atom; longer and non-collinear orders weren't tried, and the real crystal's may differ", "in our DFT code's spheres, which differ from VASP's, its magnetic atoms nearest the interface have 3.6 to 3.7 µB on Mn, against 3.9 µB on Mn at the bare face; inside the slab they have 3.4 µB on Mn", "MnIr's cells are counted as magnetic ones, and its slab's moments needn't cancel", "with spins started as in the bulk, the joined cell has 1.5 µB, and its parts 0.5"], "moments_of_the_structures_atoms_bohr_magnetons": [0.06, -3.87, 3.51, 0.13, 0.04, -3.35, 3.41, -0.02, -0.08, -3.43, 3.67, 0.03, 0.06, -3.87, 3.51, 0.12, 0.03, -3.35, 3.41, -0.03, -0.09, -3.46, 3.67, -0.04, 0.06, -3.86, 3.51, 0.13, 0.04, -3.35, 3.41, -0.02, -0.08, -3.44, 3.59, 0.03, 0.06, -3.87, 3.51, 0.12, 0.04, -3.35, 3.41, -0.02, -0.09, -3.46, 3.65, 0.03, 0.06, -3.86, 3.51, 0.13, 0.03, -3.35, 3.41, -0.02, -0.09, -3.44, 3.65, 0.03, 0.04, 0.03, 0.01, -0.01, -0.03, -0.01, 0.04, 0.03, 0.01, -0.01, 0.0, -0.01, 0.04, 0.05, 0.01, -0.03, -0.03, -0.01, 0.04, 0.05, 0.01, -0.03, 0.0, -0.01], "structure": {"cell_A": [[-7.196, 3.858, 0.0], [-3.598, -7.717, 0.0], [0.0, 0.0, 34.56]], "symbols": "Ir Mn Mn Ir Ir Mn Mn Ir Ir Mn Mn Ir Ir Mn Mn Ir Ir Mn Mn Ir Ir Mn Mn Ir Ir Mn Mn Ir Ir Mn Mn Ir Ir Mn Mn Ir Ir Mn Mn Ir Ir Mn Mn Ir Ir Mn Mn Ir Ir Mn Mn Ir Ir Mn Mn Ir Ir Mn Mn Ir Sr Mg Sr Mg Sr Mg Sr Mg Sr Mg Sr Mg Sr Mg Sr Mg Sr Mg Sr Mg Sr Mg Sr Mg", "substrate_atoms": 60, "positions_from_the_learned_potential_A": [[-5.4, -3.86, 6.68], [-7.2, -1.93, 6.68], [-7.2, -3.86, 8.61], [-5.4, -1.93, 8.61], [-5.4, -3.86, 10.54], [-7.2, -1.93, 10.54], [-7.2, -3.86, 12.47], [-5.4, -1.93, 12.47], [-5.4, -3.86, 14.4], [-7.2, -1.93, 14.4], [-7.2, -3.86, 16.33], [-5.4, -1.93, 16.33], [-5.4, 0.0, 6.68], [-7.2, 1.93, 6.68], [-7.2, 0.0, 8.61], [-5.4, 1.93, 8.61], [-5.4, 0.0, 10.54], [-7.2, 1.93, 10.54], [-7.2, 0.0, 12.47], [-5.4, 1.93, 12.47], [-5.4, 0.0, 14.4], [-7.2, 1.93, 14.4], [-7.2, 0.0, 16.33], [-5.4, 1.93, 16.33], [-1.8, -3.86, 6.68], [-3.6, -1.93, 6.68], [-3.6, -3.86, 8.61], [-1.8, -1.93, 8.61], [-1.8, -3.86, 10.54], [-3.6, -1.93, 10.54], [-3.6, -3.86, 12.47], [-1.8, -1.93, 12.47], [-1.8, -3.86, 14.4], [-3.6, -1.93, 14.4], [-3.6, -3.86, 16.33], [-1.8, -1.93, 16.33], [-1.8, 0.0, 6.68], [-7.2, -5.79, 6.68], [-3.6, 0.0, 8.61], [-5.4, -5.79, 8.61], [-1.8, 0.0, 10.54], [-7.2, -5.79, 10.54], [-3.6, 0.0, 12.47], [-5.4, -5.79, 12.47], [-1.8, 0.0, 14.4], [-7.2, -5.79, 14.4], [-3.6, 0.0, 16.33], [-5.4, -5.79, 16.33], [-9.0, -3.86, 6.68], [-3.6, -5.79, 6.68], [0.0, 0.0, 8.61], [-9.0, -1.93, 8.61], [-9.0, -3.86, 10.54], [-3.6, -5.79, 10.54], [0.0, 0.0, 12.47], [-9.0, -1.93, 12.47], [-9.0, -3.86, 14.4], [-3.6, -5.79, 14.4], [0.0, 0.0, 16.33], [-9.0, -1.93, 16.33], [-4.5, -5.79, 27.88], [-5.4, -2.9, 25.79], [-4.49, -5.79, 23.7], [-5.3, -3.33, 21.47], [-4.31, -6.25, 19.4], [-5.31, -3.59, 18.39], [-8.09, -3.86, 27.88], [-8.99, -0.97, 25.79], [-8.09, -3.86, 23.7], [-9.09, -0.52, 21.46], [-8.38, -3.35, 19.46], [-9.09, -0.27, 18.38], [-2.7, -1.93, 27.88], [-3.6, 0.96, 25.79], [-2.69, -1.93, 23.7], [-3.69, 1.4, 21.44], [-2.88, -1.46, 19.41], [-3.71, 1.75, 18.34], [-6.3, -0.01, 27.88], [-7.19, 2.89, 25.79], [-6.29, -0.0, 23.7], [-7.1, 2.47, 21.45], [-6.01, -0.51, 19.47], [-7.08, 2.1, 18.34]], "relaxed_positions_A": [[-5.4, -3.86, 6.68], [-7.2, -1.93, 6.68], [-7.2, -3.86, 8.61], [-5.4, -1.93, 8.61], [-5.4, -3.86, 10.54], [-7.2, -1.93, 10.54], [-7.2, -3.86, 12.47], [-5.4, -1.93, 12.46], [-5.4, -3.86, 14.41], [-7.2, -1.93, 14.4], [-7.22, -3.86, 16.29], [-5.41, -1.91, 16.33], [-5.4, 0.0, 6.68], [-7.2, 1.93, 6.68], [-7.2, 0.0, 8.61], [-5.4, 1.93, 8.61], [-5.4, 0.0, 10.54], [-7.2, 1.93, 10.54], [-7.2, 0.0, 12.47], [-5.4, 1.93, 12.46], [-5.39, 0.0, 14.39], [-7.21, 1.93, 14.4], [-7.17, -0.0, 16.29], [-5.4, 1.93, 16.3], [-1.8, -3.86, 6.68], [-3.6, -1.93, 6.68], [-3.6, -3.86, 8.61], [-1.8, -1.93, 8.61], [-1.8, -3.86, 10.54], [-3.6, -1.93, 10.54], [-3.6, -3.86, 12.47], [-1.8, -1.93, 12.47], [-1.8, -3.86, 14.41], [-3.6, -1.93, 14.4], [-3.6, -3.86, 16.25], [-1.79, -1.93, 16.38], [-1.8, 0.0, 6.68], [-7.2, -5.79, 6.68], [-3.6, 0.0, 8.61], [-5.4, -5.79, 8.61], [-1.8, 0.0, 10.54], [-7.2, -5.79, 10.54], [-3.59, 0.0, 12.47], [-5.39, -5.79, 12.47], [-1.8, -0.0, 14.43], [-7.19, -5.79, 14.4], [-3.61, -0.06, 16.29], [-5.41, -5.79, 16.38], [-9.0, -3.86, 6.68], [-3.6, -5.79, 6.68], [0.0, 0.0, 8.61], [-9.0, -1.93, 8.61], [-9.0, -3.86, 10.54], [-3.6, -5.79, 10.54], [-0.01, -0.0, 12.47], [-8.99, -1.93, 12.46], [-9.0, -3.86, 14.39], [-3.6, -5.79, 14.4], [0.01, 0.06, 16.29], [-8.99, -1.95, 16.33], [-4.5, -5.79, 27.78], [-5.4, -2.9, 25.69], [-4.5, -5.79, 23.6], [-5.28, -3.29, 21.4], [-4.3, -6.24, 19.37], [-5.3, -3.58, 18.3], [-8.1, -3.86, 27.78], [-9.0, -0.97, 25.69], [-8.09, -3.86, 23.6], [-9.12, -0.57, 21.4], [-8.33, -3.37, 19.46], [-9.09, -0.28, 18.3], [-2.7, -1.93, 27.78], [-3.6, 0.96, 25.69], [-2.7, -1.93, 23.6], [-3.69, 1.35, 21.39], [-2.89, -1.48, 19.38], [-3.72, 1.71, 18.27], [-6.3, -0.0, 27.78], [-7.2, 2.89, 25.69], [-6.3, 0.0, 23.6], [-7.1, 2.51, 21.39], [-6.06, -0.48, 19.46], [-7.07, 2.15, 18.26]], "largest_force_eV_per_A": 0.057}, "notes_on_the_results": {"warnings": ["The joined cell has rearranged, moving an atom of Mg in SrMg by 1.2 Å, and another search could end elsewhere.", "In the joined cell, through much of the slab of SrMg, some distances between neighbours have changed by about 0.4 Å beyond any strain, so it may no longer have the structure that is named."]}, "run_times": ["structure search with the learned potential PET-MAD and D3 (84 atoms): 123 s on 16 vCPUs (AMD EPYC).", "r²SCAN+rVV10 relaxation of a slab in our DFT code, 4 runs (24 to 84 atoms): 44 to 4,896 s each on 16 vCPUs (Intel Xeon).", "r²SCAN+rVV10 single point of a slab in our DFT code, 3 runs (24 to 84 atoms): 65 to 3,420 s each on 16 vCPUs (Intel Xeon).", "r²SCAN+rVV10 relaxation of a slab in our DFT code, 2 runs (60 to 84 atoms): 100 to 835 s each on 16 vCPUs (Intel Xeon).", "r²SCAN+rVV10 single point of a slab in our DFT code (60 atoms): 75 s on 16 vCPUs (Intel Xeon).", "r²SCAN+rVV10 relaxation of a slab in our DFT code (84 atoms): 4,391 s on 16 vCPUs (Intel Xeon).", "r²SCAN+rVV10 single point of a slab in our DFT code (84 atoms): 1,435 s on 60 vCPUs (AMD EPYC)."]}